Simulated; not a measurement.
{"formula": "C9H11BrN2O3", "space_group": "P-1", "property": "relaxed structure and formation energy", "method": {"name": "r²SCAN+rVV10", "program": "dft", "known_error": "On molecular and organic crystals with hydrogen in our tests, none with a Hubbard U, it put 14 formation energies 0.1 eV per atom below their measured enthalpies, and made volumes 5% too small, on average. Its competing phases and elements may have used any of our builds. Put on one zero, their energies agreed within 0.13 meV per atom in nine of ten, but about one magnetic run in fifty ended in another state."}, "notes": ["The hull is built from a list of measured and predicted phases of these elements, in the same method. Most of those were relaxed by a learned potential and then loosely by DFT, which in a few left the potential's cell as it was.", "The formation energy leaves out zero-point energy, which matters with so much hydrogen, and in our tests those of compounds rich in N–H bonds lay 0.06 to 0.19 eV per atom below their measured enthalpies.", "The cohesive energy is relative to free atoms, and not to free molecules.", "An organic compound can lie far above the hull and still keep, since its bonds change only over high barriers.", "The groups are judged by their atoms' distances, and leave out bonds to metals.", "A label such as C1 counts that element's sites, in the structure's order.", "The formation energy is relative to graphite, H₂ molecules, O₂ molecules, N₂ molecules and solid Br₂.", "Our list of phases has no other structure of this formula, so none was compared.", "In a crystal of molecules, the gap in r²SCAN+rVV10 was typically 35 to 45% narrower than by G₀W₀ in our tests."], "values": {"formation_energy_eV_per_atom": -0.311, "energy_above_hull_meV_per_atom": 230, "cohesive_energy_eV_per_atom": 4.72, "band_gap_eV": 3.47, "gap_is_direct": false, "least_direct_gap_eV": 3.51, "density_g_per_cm3": 1.83, "volume_Å3_per_atom": 9.58, "magnetic_order": "none", "covalent_groups_of_non_metals_per_formula_unit": {"C9H11BrN2O3": 1}, "dimensions_of_bonding": 0, "is_polar": false, "nearest_neighbours_Å": {"H–N": 1.01, "H–O": 1.01, "C–H": 1.08, "C–O": 1.22, "C–N": 1.34, "C–C": 1.38, "C–Br": 1.88}, "neighbours": {"C1": "2 O at 1.22 and 1.32 Å (124° apart) and 1 C at 1.50 Å", "C2": "3 H at 1.09 Å and 1 N at 1.46 Å", "C3": "2 H at 1.09 and 1.10 Å (106° apart) and 2 C at 1.50 and 1.52 Å (C–C–C 115°)", "C4": "1 H at 1.08 Å, 1 N at 1.36 Å and 1 C at 1.38 Å (N–C–C 108°)", "C5": "2 H at 1.09 Å (108° apart), 1 N at 1.45 Å and 1 C at 1.52 Å (N–C–C 114°)", "C6": "2 C at 1.38 and 1.40 Å (109° apart) and 1 Br at 1.88 Å", "C7": "1 N at 1.38 Å and 2 C at 1.39 and 1.46 Å", "C8": "1 H at 1.08 Å and 2 C at 1.39 and 1.40 Å (C–C–C 106°)", "C9": "1 O at 1.25 Å, 1 N at 1.34 Å and 1 C at 1.46 Å", "H1, H2, H3, H4, H5, H7, H8, H10 and H11": "1 C at 1.08 to 1.10 Å", "H6": "1 O at 1.01 Å, facing 1 O at 1.57 Å (O–H···O 169°)", "H9": "1 N at 1.01 Å, facing 1 O at 2.01 Å (N–H···O 151°)", "O1": "1 H at 1.01 Å and 1 C at 1.32 Å", "O2 and O3": "1 C at 1.22 to 1.25 Å", "N1": "3 C (1 at 1.36, 1 at 1.38 and 1 at 1.46 Å)", "N2": "1 H at 1.01 Å and 2 C at 1.34 and 1.45 Å (C–N–C 121°)", "Br": "1 C at 1.88 Å"}, "lowest_mixture_of_other_formulas": [{"formula": "(NH4)2CO3·H2O", "space_group": "Pnma", "share_of_atoms": 0.327, "formation_energy_eV_per_atom": -0.855, "structure_is_from": "OQMD"}, {"formula": "C", "share_of_atoms": 0.327}, {"formula": "NH4Br", "space_group": "P-43m", "share_of_atoms": 0.231, "formation_energy_eV_per_atom": -0.6, "structure_is_from": "the Materials Project"}, {"formula": "H2O", "space_group": "R-3", "share_of_atoms": 0.115, "formation_energy_eV_per_atom": -1.067, "structure_is_from": "the Materials Project"}], "energy_above_that_mixture_meV_per_atom": 230}, "structure": {"cell": {"a": 7.738, "b": 7.735, "c": 9.165, "alpha": 102.03, "beta": 97.97, "gamma": 108}, "sites": [["C", "2i", 0.0039, 0.3652, 0.2095], ["C", "2i", 0.149, 0.907, 0.2515], ["C", "2i", 0.1711, 0.6072, 0.8574], ["C", "2i", 0.217, 0.9811, 0.5348], ["C", "2i", 0.2572, 0.5107, 0.7412], ["C", "2i", 0.3544, 0.1124, 0.6547], ["C", "2i", 0.4113, 0.1819, 0.4376], ["C", "2i", 0.4779, 0.239, 0.595], ["C", "2i", 0.4839, 0.2672, 0.3212], ["H", "2i", 0.083, 0.7649, 0.261], ["H", "2i", 0.0427, 0.9579, 0.2048], ["H", "2i", 0.1015, 0.859, 0.5343], ["H", "2i", 0.1388, 0.5241, 0.9399], ["H", "2i", 0.155, 0.3793, 0.6669], ["H", "2i", 0.1883, 0.2601, 0.1509], ["H", "2i", 0.2437, 0.9048, 0.1746], ["H", "2i", 0.2714, 0.7446, 0.924], ["H", "2i", 0.257, 0.5994, 0.5379], ["H", "2i", 0.368, 0.4777, 0.8033], ["H", "2i", 0.4029, 0.6385, 0.3419], ["O", "2i", 0.0686, 0.2742, 0.1043], ["O", "2i", 0.0795, 0.4221, 0.3453], ["O", "2i", 0.3844, 0.2418, 0.1931], ["N", "2i", 0.2524, 0.0251, 0.4032], ["N", "2i", 0.3358, 0.6239, 0.643], ["Br", "2i", 0.3686, 0.1262, 0.863]], "relaxed_in": "r²SCAN+rVV10", "before_relaxation": {"source": "a measured one from the Crystallography Open Database", "space_group": "P-1", "cell": {"a": 7.824, "b": 8.153, "c": 9.227, "alpha": 102.2, "beta": 97.12, "gamma": 108.95}, "sites": [["C", "2i", 0.0042, 0.3738, 0.2121], ["C", "2i", 0.153, 0.9157, 0.2498], ["C", "2i", 0.1697, 0.6057, 0.854], ["C", "2i", 0.2215, 0.9878, 0.5312], ["C", "2i", 0.2542, 0.5137, 0.7395], ["C", "2i", 0.3551, 0.1142, 0.6487], ["C", "2i", 0.4107, 0.1847, 0.4344], ["C", "2i", 0.4746, 0.2383, 0.5893], ["C", "2i", 0.4831, 0.2723, 0.32], ["H", "2i", 0.0502, 0.8183, 0.26], ["H", "2i", 0.1086, 0.9844, 0.1924], ["H", "2i", 0.1249, 0.8894, 0.5391], ["H", "2i", 0.1436, 0.5374, 0.9281], ["H", "2i", 0.1589, 0.4036, 0.6757], ["H", "2i", 0.162, 0.29, 0.151], ["H", "2i", 0.233, 0.8681, 0.1983], ["H", "2i", 0.2596, 0.7241, 0.9071], ["H", "2i", 0.2713, 0.6207, 0.5615], ["H", "2i", 0.3473, 0.4806, 0.7929], ["H", "2i", 0.4224, 0.6618, 0.3563], ["O", "2i", 0.0704, 0.2906, 0.1088], ["O", "2i", 0.0762, 0.4272, 0.3435], ["O", "2i", 0.3852, 0.2527, 0.1966], ["N", "2i", 0.2559, 0.0322, 0.4008], ["N", "2i", 0.3383, 0.6232, 0.6438], ["Br", "2i", 0.3693, 0.125, 0.8551]]}}, "measured": ["The calculation began from the structure of COD 2206051 (Acta Crystallographica E, 2005, doi:10.1107/S1600536805015047)."], "notes_on_the_results": {"notes": ["DFT reaches this structure both by itself and after a learned potential has taken the relaxation's first steps. No distortion of lower symmetry was looked for, except any that an order of spins or orbitals brings, so the crystal may be unstable against one.", "Its volume ends 6% smaller than in the measured structure from which it began. The calculation leaves out thermal and zero-point expansion.", "The strongest bonds, judged by their lengths, form separate C₉H₁₁O₃N₂Br groups, and the shortest contact between those is H–O at 1.57 Å. Between atoms other than H it is O–O at 2.57 Å.", "No moments survive from a start with parallel spins.", "The band gap is indirect, from the zone-boundary point k = (0.5, 0, −0.5) to the zone-boundary point k = (0.5, 0, 0). The least direct gap lies at the zone-boundary point k = (0.5, 0, 0). Here k is in the reciprocal axes of the conventional cell."]}, "run_times": {"relaxation_and_ground_state": ["The learned potential PET-MAD, first guess at the structure, which DFT may not use (52 atoms): 44 s on 4 vCPUs (AMD EPYC).", "r²SCAN+rVV10 single point, 2 runs (52 atoms, 18 k-points, spin-polarised): 11 to 12 s each on 16 vCPUs (AMD EPYC).", "r²SCAN+rVV10 relaxation, 5 runs (52 atoms): from 14 s (3×3×3 k-mesh, 2 steps) to 39 s (18 k-points, 17 steps) on 16 vCPUs (AMD EPYC), summing to 2.1 min.", "r²SCAN+rVV10 single point with band energies, 3 runs (52 atoms, 3×3×3 k-mesh): from 10 s (bands at 30 k-points) to 21 s (bands at 106 k-points) on 16 vCPUs (AMD EPYC), summing to 49 s.", "Together these used 56 vCPU-minutes."]}}